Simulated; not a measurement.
{"formula": "KLi2As", "space_group": "Pmmn", "property": "vacancy", "of": {"defect": "As vacancy", "charge": 0}, "method": {"name": "r²SCAN supercell, relaxed in a fixed cell", "program": "dft", "known_error": "In 25 pure metals the vacancy's energy was 0.3 eV from the measured one on average and up to 1.1 eV off, and five vacancies other than O's in compounds with a gap were 0.2 to 1.1 eV too low; no alloy or metallic compound was checked, and of magnetic compounds only two oxides, whose O vacancies were 0.3 and 0.9 eV too high."}, "notes": ["It is in a supercell of 64 atoms that repeats every 12.5 Å.", "In the compound the chemical potential of As is at most its element's, and wherever it is lower, the vacancy costs less by as much.", "This functional tends to spread electrons that may really be localised, with a distortion and a deep level, and no starting structure was made to localise a single one.", "Only the neutral defect was calculated, though in a crystal with a gap a charged one may cost less.", "The remaining notes are on the crystal's structure and ground state.", "The gap in r²SCAN is typically 20 to 30% too narrow, by our tests."], "values": {"formation_energy_with_its_atom_put_in_its_element_eV": 4.09, "the_same_with_no_atom_moved_eV": 4.31, "element_as": "black As (space group Cmce, not its usual form)", "change_of_net_moment_muB": null}, "structure": {"origin_choice": 2, "cell": {"a": 4.444, "b": 6.676, "c": 6.271}, "sites": [["K", "2a", 0.25, 0.25, 0.0989], ["Li", "4e", 0.25, 0.0546, 0.596], ["As", "2b", 0.25, 0.75, 0.3385]], "relaxed_in": "r²SCAN", "starting_structure": "a calculated one from the Materials Project"}, "ground_state": {"method": "r²SCAN", "program": "dft", "energy_above_hull_meV_per_atom": 0, "magnetic_order": "none"}, "notes_on_the_results": {"notes": ["Relaxing moves the nearest atoms: 6 Li by 0.05 Å outwards.", "It has no moment in this cell, where both spins share an odd number of electrons equally, though a lone vacancy would have at least one unpaired. A state with 1.0 μB lies 0.12 eV lower in this cell. It was set aside, since it lies higher once each has its estimated correction for band filling. That estimate is rough for such a vacancy, so its moment is unsure. The crystal's gap in r²SCAN is 1.20 eV, and the vacancy leaves 2.0 electrons in it, about 0.4 eV above the valence band, and 1.0 electrons in the conduction band or near it. Electrons or holes crowd the band of so small a cell, and an estimate of that, 0.37 eV, has been taken off the energy. Even so, the vacancy's energy can lie 0.5 eV from a lone one's.", "A learned potential (PET-OMat) gave DFT its first guess, and found no other low minimum by pushing the atoms around this vacancy."]}, "run_times": {"this_property": ["The learned potential PET-OMat, relaxations of a supercell with a vacancy (63 atoms, 1 defect position): 54 s on 16 vCPUs (AMD EPYC).", "r²SCAN relaxation in a fixed cell, 3 runs (4 k-points, 4 steps): from 17 s (63 atoms) to 28 s (63 atoms, spin-polarised) on 16 vCPUs (AMD EPYC), summing to 62 s.", "r²SCAN single point, 3 runs (63 atoms): from 19 s (16 k-points) to 24 s (4 k-points, spin-polarised) on 16 vCPUs (AMD EPYC), summing to 64 s.", "r²SCAN single point, 3 runs: from 6 s (8 atoms, 32 k-points) to 32 s (63 atoms, 4 k-points) on 4 vCPUs (AMD EPYC), summing to 45 s.", "Together these used 51 vCPU-minutes.", "Its runs, timed or not, include those on the perfect crystal, but not any shared ones behind its element's energy."]}}